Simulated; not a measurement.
{"formula": "C24H28LiN8PrS4", "space_group": "I-4", "property": "band gap", "method": {"name": "HSE06, without phonons or spin–orbit coupling", "program": "our DFT code", "known_error": "In our tests on six semiconductors with 4f electrons in the core, HSE06's gap was narrower than the measured one, mostly an edge of absorption, by 0.35 eV on average and by up to 0.6."}, "notes": ["Real 4f levels can lie within the gap, and absorb light below it.", "Coordinates of k are in the reciprocal axes of the conventional cell.", "The remaining notes are on the crystal's structure and ground state.", "Pr is calculated as trivalent, with its 4f electrons held in the core, so their moment and levels are left out. Its PAW file is pslibrary's, regenerated with an added f projector that was set by agreement with VASP."], "caution": "The crystal's structure or ground state is in some doubt; see the notes after the results.", "structure": {"cell": {"a": 10.657, "c": 12.724}, "sites": [["Li", "2a", 0, 0, 0], ["Pr", "2c", 0, 0.5, 0.25], ["C", "8g", 0.0277, 0.1509, 0.7981], ["C", "8g", 0.063, 0.1599, 0.6932], ["C", "8g", 0.1006, 0.8092, 0.8298], ["C", "8g", 0.0824, 0.7746, 0.1595], ["C", "8g", 0.1113, 0.78, 0.4477], ["C", "8g", 0.1176, 0.8189, 0.3356], ["N", "8g", 0.0815, 0.7369, 0.2616], ["N", "8g", 0.1064, 0.1071, 0.872], ["H", "8g", -0.0024, 0.1941, 0.635], ["H", "8g", 0.0241, 0.729, 0.4624], ["H", "8g", 0.1292, 0.849, 0.9047], ["H", "8g", 0.1017, 0.7073, 0.8398], ["H", "8g", 0.1669, 0.1689, 0.2308], ["H", "8g", 0.1187, 0.8617, 0.4988], ["H", "8g", 0.1878, 0.7156, 0.467], ["S", "8g", 0.0467, 0.6604, 0.0687]], "relaxed_in": "r²SCAN+rVV10", "starting_structure": "a measured one from the Crystallography Open Database"}, "values": {"band_gap_eV": 3.34, "gap_type": "direct", "valence_top_at": "zone-boundary point k = (0.5, 0.5, 0.5)", "conduction_bottom_at": "zone-boundary point k = (0.5, 0.5, 0.5)", "least_direct_gap_eV": 3.34}, "ground_state": {"method": "r²SCAN+rVV10", "program": "our DFT code", "energy_above_hull_meV_per_atom": 163, "band_gap_eV": 2.62, "magnetic_order_without_4f_moments": "none"}, "notes_on_the_results": {"notes": ["The valence bands are as high at the zone-boundary point k = (0.5, 0.5, 0), to within 0.01 eV.", "The remaining notes are on the crystal's structure and ground state.", "The crystal's relaxation moved far from the starting structure.", "Its volume ends 12% smaller and its cell's c ends 8% shorter than in the measured structure from which it began, which is beyond the usual error."]}, "run_times": {"this_property": ["Our DFT code, HSE06 single point with band energies (66 atoms, 16 k-points, bands at 2 k-points): 4.2 min on 32 vCPUs (AMD EPYC)."]}}